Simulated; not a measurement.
{"material": "amorphous SiO₂/largely crystalline HfO₂ with an oxide layer of 50% Ga and 50% Sc, at 3.6×10¹⁴ cations/cm²", "family": "thinner and thicker dipole layers between amorphous silica and largely crystalline hafnia", "design": {"dopant": "Sc", "codopant": "Ga", "share": 50, "cations": 4}, "added_cations_1e14_per_cm2": {"Ga": 1.81, "Sc": 1.81}, "method": "Learned potentials made this structure. NEP89 quenched the two films, and PET-MAD relaxed them, and then, with every mass set to 25 u, melted the middle of the stack at 5000 K, held it at 3200 K for 4.5 ps, cooled it to 1400 K in 9 ps and then to 100 K, and relaxed it. r²SCAN at 500 eV (PAW, Γ point, dipole correction) then relaxed it for up to 12 steps, towards 0.12 eV/Å. Atoms tagged 0 stayed where the potentials put them, and those tagged 2 moved as one body. The undoped stacks' and crystalline oxides' values were calculated beforehand in the DFT code, with the same PAW files. A threshold shift is the vacuum step of a blank, which is the same stack with a layer of HfO₂, less this stack's. The blank's layer has as many cations as this one. What HSE06 adds to the blank is taken from a blank with eight. No cell was tested for whether bonds still join the silica to the hafnia.", "check_against_measurements": "At this dose the method failed its check. With La, Al and Y, mean shifts from the blank were 0.165 V off, where predicting no shift gives 0.166, though the three came out in the measured order. From the stack with no layer, which wasn't the check's zero, they were 0.05 V off. The measured values were interpolated or scaled from other doses, and the other elements and quantities are unchecked at this one. No measured shift was compared for Ga. Measured with Sc alone, in other stacks: −0.05 V for a whole film of its oxide, with fixed charge taken out (Adachi et al., ECS Transactions 11(4), 157, 2007).", "limits": "There is no silicon channel, gate metal or fixed charge, and the layer was put at the interface by hand. The potentials have no explicit long-range electrostatics. PET-MAD's energies favour large dipoles more than r²SCAN's do, so it probably exaggerates differences between layers. The slab's free faces can set its gap. The melt's height is fixed by an assumed volume for each oxide, which the added thickness mostly repeats.", "note": "This is one small glass. Its step scatters from glass to glass by 0.6 to 1.2 V, depending on the layer, so only the mean of many is a prediction. A state's shares are as the DFT code divides it among the atoms, and another division would give other shares.", "zero_of_the_shifts": "The blank only adds HfO₂ to HfO₂, which should shift nothing, yet its vacuum step lies 0.21 ± 0.05 V from that of the stack with no layer, for an unknown cause. So the zero of these shifts is unsure by about that much, and those from the blank were mostly more negative than the measured ones. This layer's mean shift is negative from the blank and positive from the stack with no layer, so the calculation doesn't show which way it moves a threshold.", "threshold_shift_of_all_cells_V": {"mean": -0.055, "standard_error": 0.077, "cells": 127, "mean_from_the_stack_with_no_layer": 0.153}, "r2SCAN": {"vacuum_step_hafnia_less_silica_eV": -1.255, "slab_gap_eV": 4.093, "highest_filled_state_shares": {"O": 0.95, "Si": 0.02, "Hf": 0.0, "Sc": 0.01, "Ga": 0.01}, "lowest_empty_state_shares": {"O": 0.41, "Si": 0.0, "Hf": 0.59, "Sc": 0.0, "Ga": 0.0}, "threshold_shift_V": 0.563, "largest_force_left_eV_per_angstrom": 0.359, "dopants": {"Ga": {"effective_coordination_number": 4.17, "oxygen_bond_angstrom": 1.869, "share_of_its_oxygens_on_Si": 0.22, "share_of_its_oxygens_on_Hf": 0.89}, "Sc": {"effective_coordination_number": 4.03, "oxygen_bond_angstrom": 2.039, "share_of_its_oxygens_on_Si": 0.6, "share_of_its_oxygens_on_Hf": 0.6}}, "Si_O_Si_bridges": 42, "oxygens_on_one_Si": 12, "O_O_bonds": 0}, "structure_from_the_learned_potentials": {"cell_angstrom": [10.5, 10.5, 28.0], "elements": "O Si O O Si O O O O O O O Si Si O O Si Si O O Si O O O O O O Si Si O Si Si O Si Si Si O Si O O O Si Si O O O O O Si Si O O Si Si O O O O O O Si O O O O Si O O O O Si O O O O Hf O O Hf O O O O O O O Hf O O O O O O Hf O O O O Hf O O O Hf Hf O O Hf Hf O O O O O O O O Hf O Hf O Hf Hf O Hf O Hf O Hf O Hf Hf O Hf O O Hf O Hf Hf O O Hf O Hf O Sc Ga Ga O O O O Sc O", "tags": "1110101000100111000001001001111110110001010111110001001000010100101100101222221122111122212121221122121111222111111212221222212121112121222112111111111111", "positions_angstrom": [[0.776, 6.158, 11.754], [3.823, 2.208, 13.516], [2.116, 4.418, 10.311], [10.174, 3.996, 5.432], [6.28, 5.44, 14.513], [6.128, 1.006, 5.909], [5.725, 5.607, 12.964], [4.032, 7.667, 8.533], [0.287, 7.834, 7.747], [8.171, 8.088, 8.097], [3.846, 1.362, 12.169], [9.475, 1.37, 5.823], [5.433, 10.312, 6.804], [3.412, 3.735, 9.678], [7.339, 1.646, 12.631], [1.022, 4.141, 15.272], [9.619, 8.668, 8.497], [2.504, 10.096, 7.065], [2.319, 4.42, 5.81], [2.261, 8.677, 6.263], [0.765, 8.012, 6.203], [7.183, 7.211, 10.219], [1.303, 0.606, 6.692], [10.314, 9.224, 5.592], [7.391, 9.645, 11.367], [5.412, 8.695, 6.486], [7.575, 3.194, 5.733], [2.066, 7.193, 11.901], [4.136, 1.018, 10.644], [4.588, 4.321, 10.717], [8.183, 8.281, 10.998], [8.029, 0.69, 11.518], [10.116, 4.272, 10.104], [4.936, 7.294, 7.229], [4.424, 5.018, 12.186], [0.787, 4.614, 11.166], [6.409, 2.52, 8.036], [6.594, 1.3, 9.097], [6.242, 6.45, 7.676], [3.269, 2.099, 9.733], [8.523, 5.543, 8.655], [0.165, 3.608, 13.927], [10.264, 0.127, 6.476], [7.998, 1.21, 9.927], [9.557, 8.553, 10.113], [5.0, 1.817, 14.536], [8.692, 7.576, 12.357], [5.616, 1.517, 10.339], [9.132, 2.937, 6.14], [0.816, 5.0, 6.064], [6.099, 10.469, 8.287], [2.367, 7.875, 10.472], [6.217, 2.586, 6.411], [9.75, 4.507, 8.529], [9.5, 4.708, 13.724], [9.269, 3.171, 7.744], [0.504, 5.069, 7.662], [4.152, 6.164, 6.352], [0.719, 6.55, 5.499], [4.102, 9.888, 10.478], [3.755, 4.588, 6.583], [3.342, 6.211, 12.206], [2.544, 9.824, 8.657], [3.454, 4.271, 8.146], [2.352, 2.002, 14.083], [7.463, 6.754, 8.669], [5.139, 5.505, 15.674], [10.195, 2.14, 14.438], [3.888, 0.28, 6.663], [4.923, 3.544, 6.084], [3.332, 8.763, 9.559], [9.679, 10.195, 7.939], [6.648, 4.349, 18.18], [2.687, 2.336, 20.548], [10.461, 2.327, 20.743], [4.091, 7.577, 21.038], [2.719, 0.578, 22.499], [7.971, 0.579, 22.5], [10.397, 3.832, 17.177], [7.065, 4.074, 14.636], [10.455, 5.824, 20.748], [7.965, 4.078, 22.514], [6.309, 1.785, 16.833], [8.484, 0.564, 18.76], [3.966, 0.908, 18.651], [1.78, 8.336, 12.991], [9.338, 4.074, 21.039], [2.715, 4.076, 22.509], [0.28, 0.572, 22.558], [2.752, 6.849, 14.897], [2.678, 5.821, 20.551], [3.966, 7.086, 18.826], [7.928, 5.822, 20.553], [6.925, 9.042, 15.461], [7.938, 2.338, 20.553], [10.461, 9.322, 20.74], [9.443, 5.738, 16.927], [6.227, 9.68, 17.337], [1.428, 2.326, 22.131], [7.968, 7.575, 22.504], [1.318, 4.391, 18.514], [5.526, 7.582, 22.568], [1.763, 8.514, 14.984], [7.634, 2.413, 18.198], [3.331, 2.23, 16.523], [4.083, 4.075, 18.938], [4.091, 4.078, 21.038], [6.68, 2.33, 22.136], [5.207, 9.326, 20.747], [10.405, 7.535, 15.037], [6.599, 6.988, 17.98], [5.198, 9.721, 15.107], [9.124, 7.582, 18.92], [3.11, 5.415, 17.054], [9.546, 0.409, 12.061], [0.276, 7.575, 22.563], [2.144, 6.278, 18.519], [5.531, 0.578, 22.561], [9.343, 7.573, 21.036], [5.524, 4.078, 22.567], [7.758, 9.234, 18.477], [4.097, 0.58, 21.035], [2.716, 7.575, 22.506], [6.675, 5.827, 22.139], [5.212, 2.331, 20.746], [5.047, 5.619, 17.812], [5.204, 5.83, 20.752], [9.119, 6.579, 13.924], [2.685, 9.325, 20.55], [8.086, 5.767, 18.478], [1.541, 1.233, 15.67], [8.808, 2.736, 16.696], [1.427, 9.322, 22.131], [1.24, 7.684, 17.4], [7.937, 9.325, 20.551], [2.79, 2.578, 18.417], [0.273, 4.074, 22.565], [9.348, 0.574, 21.033], [6.678, 9.327, 22.133], [2.721, 10.132, 15.982], [0.943, 2.046, 17.454], [1.424, 5.822, 22.135], [8.624, 8.758, 16.724], [4.671, 0.602, 16.596], [3.867, 3.884, 13.284], [3.047, 5.045, 15.148], [9.596, 0.426, 13.856], [9.992, 7.551, 16.956], [0.436, 10.19, 14.864], [7.958, 0.059, 14.711], [0.864, 3.629, 12.456], [7.246, 6.844, 14.748], [7.002, 2.09, 14.578], [9.142, 3.976, 18.912]]}, "structure_after_r2SCAN": {"cell_angstrom": [10.5, 10.5, 28.0], "elements": "O Si O O Si O O O O O O O Si Si O O Si Si O O Si O O O O O O Si Si O Si Si O Si Si Si O Si O O O Si Si O O O O O Si Si O O Si Si O O O O O O Si O O O O Si O O O O Si O O O O Hf O O Hf O O O O O O O Hf O O O O O O Hf O O O O Hf O O O Hf Hf O O Hf Hf O O O O O O O O Hf O Hf O Hf Hf O Hf O Hf O Hf O Hf Hf O Hf O O Hf O Hf Hf O O Hf O Hf O Sc Ga Ga O O O O Sc O", "tags": "1110101000100111000001001001111110110001010111110001001000010100101100101222221122111122212121221122121111222111111212221222212121112121222112111111111111", "positions_angstrom": [[0.884, 5.868, 11.682], [3.696, 2.17, 13.292], [2.122, 4.047, 10.286], [10.174, 3.996, 5.432], [6.042, 5.104, 14.488], [6.128, 1.006, 5.909], [5.648, 5.188, 12.896], [4.032, 7.667, 8.533], [0.287, 7.834, 7.747], [8.171, 8.088, 8.097], [3.583, 1.263, 11.987], [9.475, 1.37, 5.823], [5.433, 10.312, 6.804], [3.456, 3.555, 9.578], [7.486, 1.498, 12.652], [0.637, 3.844, 15.122], [9.619, 8.668, 8.497], [2.504, 10.096, 7.065], [2.319, 4.42, 5.81], [2.261, 8.677, 6.263], [0.765, 8.012, 6.203], [7.154, 7.158, 10.214], [1.303, 0.606, 6.692], [10.314, 9.224, 5.592], [7.388, 9.561, 11.331], [5.412, 8.695, 6.486], [7.575, 3.194, 5.733], [2.061, 7.012, 11.735], [4.145, 0.88, 10.543], [4.626, 4.161, 10.579], [8.18, 8.183, 11.007], [8.071, 0.59, 11.439], [10.096, 4.164, 10.07], [4.936, 7.294, 7.229], [4.338, 4.879, 12.01], [0.803, 4.334, 11.116], [6.409, 2.52, 8.036], [6.594, 1.3, 9.097], [6.242, 6.45, 7.676], [3.425, 1.923, 9.478], [8.523, 5.543, 8.655], [-0.048, 3.258, 13.718], [10.264, 0.127, 6.476], [8.015, 1.186, 9.888], [9.549, 8.462, 10.116], [5.03, 2.066, 14.131], [8.587, 7.394, 12.376], [5.657, 1.395, 10.407], [9.132, 2.937, 6.14], [0.816, 5.0, 6.064], [6.099, 10.469, 8.287], [2.219, 7.818, 10.346], [6.217, 2.586, 6.411], [9.75, 4.507, 8.529], [9.316, 4.322, 13.296], [9.269, 3.171, 7.744], [0.504, 5.069, 7.662], [4.152, 6.164, 6.352], [0.719, 6.55, 5.499], [4.131, 9.749, 10.454], [3.755, 4.588, 6.583], [3.484, 6.23, 11.907], [2.544, 9.824, 8.657], [3.454, 4.271, 8.146], [2.342, 1.939, 14.112], [7.463, 6.754, 8.669], [4.823, 4.976, 15.538], [10.072, 1.786, 14.325], [3.888, 0.28, 6.663], [4.923, 3.544, 6.084], [3.276, 8.704, 9.537], [9.679, 10.195, 7.939], [6.215, 3.589, 18.044], [2.213, 1.544, 20.378], [9.987, 1.536, 20.572], [3.617, 6.785, 20.868], [2.245, -0.213, 22.328], [7.497, -0.212, 22.329], [9.969, 3.128, 16.856], [7.15, 3.979, 14.694], [9.981, 5.032, 20.577], [7.491, 3.286, 22.343], [5.886, 1.048, 16.784], [8.042, -0.215, 18.605], [3.48, 0.085, 18.62], [1.708, 8.087, 12.87], [8.864, 3.283, 20.868], [2.241, 3.284, 22.338], [-0.194, -0.219, 22.387], [2.446, 6.341, 14.698], [2.204, 5.03, 20.38], [3.539, 6.318, 18.687], [7.454, 5.03, 20.382], [6.668, 8.703, 15.23], [7.464, 1.546, 20.382], [9.988, 8.53, 20.569], [9.031, 5.044, 16.741], [5.807, 8.865, 17.16], [0.955, 1.535, 21.96], [7.494, 6.783, 22.333], [0.864, 3.597, 18.268], [5.052, 6.79, 22.398], [1.42, 7.978, 14.799], [7.248, 1.649, 18.062], [3.115, 1.454, 16.477], [3.595, 3.318, 18.775], [3.617, 3.287, 20.867], [6.206, 1.538, 21.965], [4.734, 8.535, 20.576], [10.068, 6.945, 14.898], [6.204, 6.254, 17.895], [5.001, 9.534, 14.885], [8.695, 6.805, 18.752], [2.756, 4.677, 16.863], [9.58, 0.227, 11.93], [-0.198, 6.784, 22.392], [1.736, 5.459, 18.345], [5.057, -0.213, 22.39], [8.869, 6.781, 20.865], [5.05, 3.286, 22.396], [7.329, 8.41, 18.312], [3.623, -0.212, 20.864], [2.242, 6.783, 22.335], [6.201, 5.036, 21.968], [4.738, 1.539, 20.575], [4.654, 4.898, 17.674], [4.73, 5.038, 20.581], [8.711, 6.085, 13.796], [2.211, 8.534, 20.379], [7.682, 4.985, 18.304], [1.434, 0.705, 15.371], [8.315, 2.054, 16.442], [0.954, 8.531, 21.96], [0.809, 6.906, 17.377], [7.463, 8.534, 20.38], [2.329, 1.831, 18.27], [-0.2, 3.282, 22.394], [8.874, -0.217, 20.862], [6.204, 8.535, 21.962], [2.454, 9.479, 15.809], [0.6, 1.376, 17.067], [0.95, 5.03, 21.964], [8.291, 8.142, 16.578], [4.304, -0.219, 16.678], [3.499, 3.819, 12.963], [2.686, 4.518, 14.932], [9.373, 0.095, 13.718], [9.606, 6.855, 16.814], [0.223, 9.741, 14.615], [7.785, -0.3, 14.606], [0.801, 3.265, 12.34], [6.858, 6.603, 14.644], [6.925, 1.872, 14.557], [8.736, 3.189, 18.692]]}, "run_times": ["melt and quench of 2 cells with the learned potential PET-MAD, 64 runs (154 atoms): 1,962 to 5,348 s each on 4 vCPUs (AMD EPYC, Intel Xeon).", "r²SCAN relaxation, 128 runs (154 atoms): 89 to 797 s each on 16 vCPUs (AMD EPYC, Intel Xeon).", "HSE06 single point, 4 runs (154 atoms): 390 to 873 s each on 16 vCPUs (AMD EPYC, Intel Xeon)."]}